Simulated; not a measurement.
{"formula": "Sr2MgS3", "space_group": "Pnma", "property": "large polarons", "method": {"name": "r²SCAN, by Fröhlich's model and Feynman's solution of it, from the band masses, the Born charges and the vibrations at Γ", "program": "dft", "known_error": "In our tests on six simple semiconductors and halides, the electrons' coupling lay within 20% of the value that follows from measurements in five (listed by Devreese, arXiv:cond-mat/0004497) and was half of it in CuCl (whose measured phonon we took from memory), and holes, edges of d or f bands and compounds of Pb, Bi or Po weren't tested."}, "notes": ["Masses are in electron masses, at the polar phonons' energy from each band edge, and α is the Fröhlich coupling. The model leaves out short-range forces, which can trap a carrier whatever its α.", "The remaining notes are on the crystal's structure and ground state.", "The gap in r²SCAN is typically 20 to 30% too narrow, by our tests."], "structure": {"cell": {"a": 8.663, "b": 4.122, "c": 16.564}, "sites": [["Sr", "4c", 0.0934, 0.25, 0.2178], ["Sr", "4c", 0.2161, 0.25, 0.9516], ["Mg", "4c", 0.1081, 0.25, 0.6247], ["S", "4c", 0.0357, 0.25, 0.4031], ["S", "4c", 0.1648, 0.25, 0.7695], ["S", "4c", 0.3679, 0.25, 0.5723]], "relaxed_in": "r²SCAN", "starting_structure": "a calculated one from the Open Quantum Materials Database"}, "values": {"electron_frohlich_coupling": 1.99, "electron_polaron_binding_meV": 70, "electron_polaron_mass_m_e": 0.72, "hole_frohlich_coupling": 2.78, "hole_polaron_binding_meV": 100, "hole_polaron_mass_m_e": 1.9, "mean_longitudinal_polar_phonon_meV": 34}, "ground_state": {"method": "r²SCAN", "program": "dft", "energy_above_hull_meV_per_atom": 58, "magnetic_order": "none"}, "notes_on_the_results": {"notes": ["ε∞ is 4.38 and ε₀ is 11.2, and 1/ε∞ − 1/ε₀, as a mean over directions, is 0.138. The longitudinal polar modes that screen most lie between 23 and 49 meV.", "Electrons, at Γ: the conductivity mass is 0.49, and α uses ⟨√m⟩² = 0.50. Summed over the polar modes, α is 1.99, and with a mean phonon of 34 meV the length √(ħ/2mω) is 14.9 Å. The polaron is bound by 70.2 meV, and its mass is 0.72.", "Holes, at Γ: the conductivity mass is 0.82, and α uses ⟨√m⟩² = 1.0. Summed over the polar modes, α is 2.78, and with a mean phonon of 35 meV the length √(ħ/2mω) is 10.4 Å. The polaron is bound by 100 meV, and its mass is 1.9. With the band's anisotropy, the coupling is taken to add to the polaron's mass as α = 3.66 would in a round band. By direction and band, the masses run from about 0.35 to 2.7 or more, so one mass stands for them only roughly."]}, "run_times": {"this_property": ["r²SCAN DFPT Γ-point phonons, permittivity and Born charges with their ground state (24 atoms, 30 k-points, further k-points of its own for the field's response): 4.5 min on 16 vCPUs (Intel Xeon).", "r²SCAN single point with band energies (24 atoms, 16 k-points, bands at 56 k-points): 23 s on 16 vCPUs (Intel Xeon).", "Together these used 78 vCPU-minutes."]}}